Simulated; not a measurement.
{"material": "amorphous Zr₉₀Al₁₀ oxide", "family": "amorphous high-κ oxides", "design": {"base": "Zr", "second": "Al", "second_percent": 10, "third": null, "third_percent": 0, "fourth": null, "fourth_percent": 0, "nitrogen": 0}, "nominal_atomic_percent": {"Al": 3.39, "O": 66.1, "Zr": 30.51}, "method": "The learned potential PET-MAD-S 1.6 cooled 6 melts of about 100 atoms (starting temperature 3500 to 4000 K) at 81 to 260 K/ps, with its pressure corrected to DFT's, to 45% of their starting temperature, and then to 300 K in a few ps. r²SCAN+rVV10 then relaxed each glass's atoms and volume at 0 K. Springs kept the hot anions from pairing. So fast a quench leaves more disorder than a real glass has, and the composition may really crystallise or unmix. VASP then calculated the cells in r²SCAN+rVV10 at one k-point, without spin. A cell counts as relaxed if no force is over 0.15 eV/Å. A learned potential proposes how the ions follow a strain or a field, and directions in which it slides are pinned. That can leave one cell's modulus a fifth too high. The moduli are Voigt's averages, an upper bound. Neighbours are counted within 1.32 times the cation's usual distance to its three nearest anions, and their means are over the cations. The mean bond length averages each kind of bond's median. The formation energy is from the elements' crystals and molecules, whose runs had their own cutoff and k-meshes, with no correction. The electrons' responses are plain r²SCAN's. The spectrum is of independent electrons on a finer mesh, with the empty bands raised by HSE06's shift. Tauc's line is fitted where α is 30,000 to 200,000 per cm, and no gap is given where it ends well below the cells' lowest transitions. The index is at 633 nm, from ε∞ in a finite field, with that spectrum's dispersion.", "check_against_measurements": {"summary": "Against measurements on dense films and bulk glasses of oxides and oxynitrides, this method's mean error, and its root-mean-square error in a change, were: density 1% low and 5% (45 cases); Young's modulus 18% low and 21% (29 cases); index 1% high and 3% (34 cases); dielectric constant κ 3% low and 37% (76 cases); Tauc gap 13% low and 23% (31 cases, and 1 with no value). Over amorphous materials of all sorts, they were 1% high and 2% for 50 bond lengths, and 1% high and 13% for 53 coordination numbers. No formation energy or thermal conductivity was compared.", "properties": {"density": {"bar": "met", "least_change_taken_as_resolved": "12%"}, "Young's modulus": {"bar": "missed, with an error in a change of 21% (23% among films), against a bar of 11% and 64% for predicting no change", "least_change_taken_as_resolved": "26%"}, "refractive index": {"bar": "missed, with an error in a change of 4.1% among films, against a bar of 3.5% and 19% for predicting no change", "least_change_taken_as_resolved": "7%"}, "dielectric constant κ": {"bar": "missed, with an error in a change of 37% (45% among films), against a bar of 15% and 90% for predicting no change", "least_change_taken_as_resolved": "57%"}, "Tauc gap": {"bar": "missed, with an error in a change of 23%, against a bar of 9% and 39% for predicting no change", "least_change_taken_as_resolved": "26%"}, "mean bond length": {"bar": "missed, with an error in a change of 2.7% among films, against a bar of 2% and 22% for predicting no change", "least_change_taken_as_resolved": "4%"}, "mean coordination number": {"bar": "missed, with an error in a change of 13% (15% among films), against a bar of 10% and 69% for predicting no change", "least_change_taken_as_resolved": "17%"}}}, "known_limit": "In the comparison with measurements, five of nine films with much La or Zr had a calculated κ of 1.6 to 1.8 times the measured one, though two of LaLuO₃ had a third too little. So a rise in κ that comes from adding either may not be real.", "density_g_per_cm3": {"mean": 5.27, "standard_error": 0.1, "cells": 6}, "youngs_modulus_gpa": {"mean": 126.565, "standard_error": 7.243, "cells": 6}, "refractive_index": {"mean": 2.14, "standard_error": 0.027, "cells": 4}, "static_dielectric_constant": {"mean": 21.277, "standard_error": 1.587, "cells": 4}, "tauc_gap_ev": {"mean": 5.107, "standard_error": 0.053, "cells": 4}, "mean_coordination": {"mean": 6.271, "standard_error": 0.106, "cells": 6}, "mean_bond_length_angstrom": {"mean": 2.106, "standard_error": 0.006, "cells": 6}, "formation_energy_ev_per_atom": {"mean": -3.617, "standard_error": 0.016, "cells": 6}, "reuss_lower_bound_on_youngs_modulus_gpa": 103.94, "neighbours": {"Al": {"O": {"number": 4.5, "median_distance_angstrom": 1.799}}, "O": {"Al": {"number": 0.227, "median_distance_angstrom": 1.799}, "Zr": {"number": 2.987, "median_distance_angstrom": 2.13}}, "Zr": {"O": {"number": 6.464, "median_distance_angstrom": 2.13}}}, "spectrum": {"note": "Near and below the gap it includes the defect states that so fast a quench leaves.", "photon_energy_ev": [4.1, 4.6, 5.1, 5.6, 6.1, 6.6, 7.1, 7.6, 8.1], "epsilon_2": [0.0, 0.0, 0.034, 0.434, 1.635, 3.386, 4.854, 5.563, 5.687]}, "notes_on_the_results": {"remarks": ["2 of the 6 melts showed Bragg peaks at first, and ended amorphous only when cooled again, faster.", "HSE06's highest filled and lowest empty levels at Γ, which may be a defect's, lie 5.13, 4.87, 5.17, 4.74 eV apart in the cells. It puts the six levels on each side of the gap 1.13 eV further apart, on average, than r²SCAN does.", "Tauc's line is fitted to the cells' mean r²SCAN spectrum of independent electrons, raised by that much, where α is 30,000 to 200,000 cm⁻¹. α first reaches 10,000 cm⁻¹ at 5.25 eV and 100,000 cm⁻¹ at 5.85 eV.", "The cells' own indices are 2.125, 2.216, 2.098, 2.117, and those cells' mean density is 5.226 g/cm³."]}, "run_times": ["melt and quench on the learned potential PET-MAD-S 1.6 (with VASP's single points, to correct its pressure), 6 runs (98 to 103 atoms): 6,072 to 8,430 s each on 4 vCPUs (AMD EPYC).", "r²SCAN+rVV10 relaxation in VASP, 6 runs (98 to 103 atoms): 296 to 1,331 s each on 16 vCPUs (AMD EPYC).", "r²SCAN response to a field in VASP, 4 runs (98 to 100 atoms): 1,031 to 3,110 s each on 16 vCPUs (AMD EPYC, Intel Xeon).", "r²SCAN+rVV10 force constants in VASP, 4 runs (98 to 100 atoms): 543 to 706 s each on 16 vCPUs (AMD EPYC).", "r²SCAN+rVV10 elastic constants in VASP, 6 runs (98 to 103 atoms): 612 to 1,087 s each on 16 vCPUs (AMD EPYC, Intel Xeon).", "HSE06 levels in VASP, 4 runs (98 to 100 atoms): 206 to 445 s each on 16 vCPUs (AMD EPYC).", "r²SCAN optical spectrum in VASP, 4 runs (98 to 100 atoms): 657 to 885 s each on 16 vCPUs (AMD EPYC, Intel Xeon)."]}